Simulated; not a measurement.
{"formula": "Pd2IrTe4", "space_group": "C2/m", "property": "electric field gradients and quadrupole couplings", "method": {"name": "r²SCAN", "program": "our DFT code", "known_error": "These runs use's own PAW data, which differ from the ground state's."}, "notes": ["The gradients are for atoms at rest. Vzz is the tensor's principal value of largest size. A coupling is the size of eQVzz/h, for the isotope's tabulated quadrupole moment Q (Stone, IAEA, INDC(NDS)-0833, 2021). A site's number counts its element's sites in the structure's order.", "Spin–orbit coupling is left out, which can move the gradients at and beside Ir and Te. In our tests it moved some heavy elements' by next to nothing, and Bi's in Bi₂Se₃ by over half."], "caution": "Some of these results are doubtful; see the notes after them.", "structure": {"cell": {"a": 12.983, "b": 4.121, "c": 6.893, "beta": 119.02}, "sites": [["Pd", "4i", 0.2685, 0, 0.2959], ["Ir", "2a", 0, 0, 0], ["Te", "4i", 0.1093, 0, 0.4471], ["Te", "4i", 0.3689, 0, 0.0183]], "relaxed_in": "r²SCAN", "starting_structure": "a calculated one from the Alexandria database"}, "values": {"sites": {"Pd": {"Vzz_1e21_V_per_m2": 1.65, "asymmetry": 0.21, "isotope": "105Pd", "quadrupole_coupling_size_MHz": 26.4, "highest_NQR_line_MHz": 7.85}, "Ir": {"Vzz_1e21_V_per_m2": -3.39, "asymmetry": 0.61, "Vzz_axis": "along b", "isotope": "191Ir", "quadrupole_coupling_size_MHz": 66.9, "highest_NQR_line_MHz": 35.5}, "Te1": {"Vzz_1e21_V_per_m2": -14.1, "asymmetry": 0.91}, "Te2": {"Vzz_1e21_V_per_m2": -12.2, "asymmetry": 0.38}}}, "ground_state": {"method": "r²SCAN", "program": "our DFT code", "energy_above_hull_meV_per_atom": 91, "magnetic_order": "none"}, "notes_on_the_results": {"notes": ["By Löwdin's projections in our DFT code, Ir's d orbitals hold 8.18 electrons, and dxy + dx²−y² − (dxz + dyz)/2 − dz² is +0.03, with z along the axis of Vzz. These counts move charge from anions to cations, so they compare only between sites with like neighbours, and to about 0.03 electron. A positive imbalance makes Vzz more positive, but uneven p orbitals, which aren't counted, often outweigh it.", "The gradient at Pd is what is left of large parts that cancel. In our repeats of gradients over 0.3 × 10²¹ V/m² that passed our other checks, our DFT code's and VASP's sizes differed by over a quarter at 3 of 36 sites of Pd.", "The gradient at Ir is less sure than the known error says.", "At Pd, Te1 and Te2, a coarser mesh of k-points may change the gradient by up to a quarter, or by 0.04 × 10²¹ V/m² where it is small.", "Where the asymmetry is near 1, Vzz's sign and axis say little."]}, "run_times": {"this_property": ["Our DFT code, r²SCAN single point with electric field gradients (7 atoms, 2,400 k-points): 44 s on 16 vCPUs (Intel Xeon).", "Our DFT code, r²SCAN single point with electric field gradients on a coarser k-mesh as a check (7 atoms, 1,323 k-points): 2.4 min on 4 vCPUs (Intel Xeon).", "Our DFT code, r²SCAN single point (7 atoms, 560 k-points): 11 s on 16 vCPUs (AMD EPYC).", "Together these used 24 vCPU-minutes."]}}